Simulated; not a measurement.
{"property": "core-level binding energies and their shifts (XPS)", "surface": "bare TiN(100)", "species": "O (oxygen atom), adsorbed whole. It is bonded to 1 Ti of the surface. Within the slab 1 Ti–N bond opened.", "structure_from": "r²SCAN+rVV10 in our DFT code relaxed it, after a search with a learned potential. It's the lowest structure found in which the adsorbate stays whole, and its reactions, which may lead lower, weren't searched for. In that functional it lies at -6.15 eV from the clean slab and the free adsorbate.", "series": ["Core levels after adsorption of single atoms on bare TiN(100), changing the element", "Core levels after adsorption of OHx on bare TiN(100), changing the number of H", "Core levels after adsorption of O on the bare (100) faces of cubic nitrides and carbides, changing the compound", "Core levels after adsorption of O on the metals, nitrides and oxides that meet in selective deposition, changing the surface"], "slab": "The slab was cut from the bulk crystal, with 4 atomic layers. The lowest 2 are held at the bulk's places. Here its cell has 52 Ti, 52 N and O in all, on 1.16 nm², which makes 0.86 of the added species per nm².", "definition": "A binding energy is the energy that takes one electron out of that atom's core shell, with the other electrons relaxed and the nuclei held, as in the main line of an X-ray photoelectron spectrum (XPS). It counts from the Fermi level. For a shift from a gas, the clean face's work function is added. A shift is this line less the other, so that a positive one is a higher binding energy. Its initial-state part is the change in the depth of the shell's Kohn–Sham level without a hole, and its final-state part is the rest, which is negative where the hole is better screened. Satellites, multiplets and vibrations are left out.", "method": "Plane-wave PAW DFT in VASP 6.6.1, in r²SCAN, RPBE and PBEsol, all on that one structure, with a cutoff of 450 eV, real-space projectors, Gaussian smearing of 0.15 eV, a Γ-centred 3×3 mesh, and the Coulomb kernel cut off across the vacuum. The PAW files are Ti_sv, N_GW and O. Each energy is the difference of two self-consistent total energies, with and without the hole (ΔSCF). The hole is spherical and has no spin, and the rest of the core is frozen. The runs have no spin. The electron goes to the Fermi level. Our own classical correction, for a charge and its mirror image with the calculated dipole, takes out the repulsion of the hole's periodic images. Charges are Bader's, from critic2, and count the hole's own. They're only a rough guide to a shift, since a hole makes its atom's basin swell, and the border between two atoms of one element moves easily. So a species' gain of Bader electrons overstates what the hole draws from the slab, most of all where its atom is bonded to the surface. A bond here is a distance within about 0.4 Å of the sum of two covalent radii.", "scale": "The calculation gives only differences, so each functional is made to match one measured line of each element, which no shift depends on: O 1s at 539.9 eV in H2O gas (as given by Ozaki et al., 2016); Ti 2p3/2 at 453.8 eV from the Fermi level in titanium (as given by the X-Ray Data Booklet); N 1s at 405.52 eV in NH3 gas (as given by Jana and Herbert, 2023).", "known_errors": "Our lab check was on faces of metals, clean and with atoms or small molecules. r²SCAN missed 19 measured shifts of the substrate's own top atoms by 0.07 eV on average, or 20% of their mean size (RPBE by 0.06 eV and PBEsol by 0.06 eV), and by 0.1 at most, and had the right sign in 15 of the 15 of 0.2 eV or more. It missed 34 binding energies by 0.20 eV on average, or 0.05% (RPBE by 0.26 eV and PBEsol by 0.27 eV), and by 0.7 at most. In a change of those from one species or surface to another it missed by 0.29 eV, or 23% of the changes' mean size. That met our own marks. It had no case like this one, with such a species on this sort of substrate, so these values' errors may be larger. The scale of Ti is set in a metallic crystal, and carries over to other materials less well. On such scales r²SCAN's binding energies of gases were off from measurements by -0.1 to +0.1 eV for Sn, -1.2 to -0.3 eV for Ti, -1.1 to -0.3 eV for Cr, +0.3 to +0.4 eV for Fe and +0.2 to +0.9 eV for Co (at most 0.3%), and no other element was tested. A distance between such a line and another element's has that error too, and shifts between like compounds should be surer. On the molecules by which we chose the PAW files, r²SCAN's shifts differed on average from those of all-electron PySCF, whose whole core relaxes, by 0.03 eV for O (2%; 8 molecules; 0.05 eV in the final-state part alone), 0.09 eV for Ti (3%; 3 molecules; 0.10 eV in the final-state part alone) and 0.04 eV for N (1%; 8 molecules; 0.02 eV in the final-state part alone). In tests on Al, Cu or Ru, a line moved by 0.02 eV on average and 0.07 at most with the holes twice as far apart, at the same coverage (6 holes, in PBEsol); by 0.01 eV on average and 0.02 at most with a finer k-mesh (6 holes, in PBEsol); by 0.04 eV on average and 0.14 at most with a cutoff of 600 eV and exact projectors (6 holes, in r²SCAN). At the top of a tall species the holes' distance moved one by 0.11 eV. No thicker slab of a metal was tested. No shift of a surface species from a free molecule was checked against measurements, and such a one also has the error of the face's vacuum level. The lines are for this coverage, and include the field of the species in the other cells. In three PBEsol tests outside metals, a quarter of the coverage moved a line by 0.14 to 0.37 eV, or 14 to 27% of the species' change to the vacuum level. A line also depends on its structure: bonds 0.02 Å shorter moved one molecule's Hf 4f by 0.22 eV.", "substrate": {"about": "Its own lines are of a hole in a supercell of 128 atoms of the bulk crystal, at the slab's calculated lattice. The scales' crystals have lattices of their own, so even a pure metal's line can differ a little from the one that sets its scale.", "binding_energy_eV": {"Ti 2p3/2": {"r²SCAN": 454.73, "RPBE": 454.75, "PBEsol": 454.76}, "N 1s": {"r²SCAN": 397.22, "RPBE": 397.22, "PBEsol": 397.43}}, "clean_face's_work_function_eV": {"r²SCAN": 2.71, "RPBE": 2.63, "PBEsol": 2.91}, "work_function_with_the_species_in_r²SCAN_eV": 3.6}, "lines": [{"line": "O 1s", "atom": "O1", "which_is": "O, bonded to Ti of the surface", "atoms_like_it_with_itself": 1, "bond_lengths_ang": {"surface Ti": [1.64]}, "height_over_the_clean_face's_outermost_heavy_atom_ang": 2.1, "binding_energy_eV": {"r²SCAN": 528.96, "RPBE": 528.99, "PBEsol": 529.09}, "shifts": [{"from": "free H2O's O bonded to 2 H", "eV": {"r²SCAN": -8.23, "RPBE": -8.29, "PBEsol": -7.91}, "initial-state_part_in_r²SCAN_eV": -2.72, "final-state_part_in_r²SCAN_eV": -5.51}], "in_r²SCAN": {"bader_charge_without_and_with_the_hole_e": [-0.96, -0.64], "species'_gain_of_bader_electrons_with_the_hole": 0.67, "correction_for_the_hole's_images_already_included_eV": -0.02}}, {"line": "Ti 2p3/2", "atom": "Ti2", "which_is": "surface Ti bonded to 5 N, and to O of the species", "atoms_like_it_with_itself": 1, "bond_lengths_ang": {"N": [2.19, 2.19, 2.19, 2.19, 2.64], "species O": [1.64]}, "height_over_the_clean_face's_outermost_heavy_atom_ang": 0.5, "binding_energy_eV": {"r²SCAN": 455.08, "RPBE": 455.02, "PBEsol": 454.98}, "shifts": [{"from": "the substrate's own line", "eV": {"r²SCAN": 0.35, "RPBE": 0.27, "PBEsol": 0.22}, "initial-state_part_in_r²SCAN_eV": -0.54, "final-state_part_in_r²SCAN_eV": 0.89}], "in_r²SCAN": {"bader_charge_without_and_with_the_hole_e": [1.99, 1.69], "correction_for_the_hole's_images_already_included_eV": 0.0}}], "agreement_of_the_functionals": {"shifts_whose_sign_they_agree_on": 2, "shifts_whose_sign_they_disagree_on": 0, "their_mean_span": "0.26 eV, or 6% of the shifts' mean size"}, "clean_face's_top_atoms'_binding_energies_in_r²SCAN_eV": ["Ti bonded to 5 N, 0.2 Å deep: 454.80", "Ti bonded to 6 N, 2.2 Å deep: 454.55"], "structure": {"about": "In Å, with z along the outward normal. The atoms with lines are numbered, and the rest of the species and the slab's nearest atoms follow.", "cell_ang": [[10.77, 0.0, 0.0], [0.0, 10.77, 0.0], [0.0, 0.0, 19.0]], "atoms": ["O1 0.00 0.00 0.00", "Ti2 0.00 0.00 -1.64", "N -2.09 -0.42 -2.15", "N -0.42 2.09 -2.15", "N 0.42 -2.09 -2.15", "N 2.09 0.42 -2.14", "N 0.00 0.00 -4.28", "Ti -2.48 1.65 -2.26", "Ti -1.65 -2.48 -2.26", "Ti 1.65 2.48 -2.26", "Ti 2.48 -1.65 -2.26", "Ti -2.02 -0.41 -4.26", "Ti -0.41 2.03 -4.27", "Ti 0.41 -2.02 -4.26", "Ti 2.02 0.41 -4.26"]}, "run_times": ["the ground state of a slab in VASP, in PBEsol and then RPBE and then r²SCAN (105 atoms): 2,560 s on 16 vCPUs (AMD EPYC).", "a core hole of a slab in VASP, in PBEsol and then RPBE and then r²SCAN, 2 runs (105 atoms): 1,580 to 1,623 s each on 16 vCPUs (AMD EPYC)."]}